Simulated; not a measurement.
{"formula": "Rb2NaBi", "space_group": "P6_3/mmc", "property": "spin–orbit splittings at the band edges", "method": {"name": "r²SCAN with spin–orbit coupling", "program": "dft", "known_error": "In our tests on 11 semiconductors with no atom heavier than tellurium, r²SCAN's split-off energies were typically 5% under the measured ones (in Carrier and Wei, arXiv:cond-mat/0403409), while its gaps are usually too narrow, and its spin splittings have had only one test against measurement (Sakano et al., arXiv:1205.3005)."}, "notes": ["The bands, and so the gap, were made self-consistent with spin–orbit coupling, with no atom moved.", "The remaining notes are on the crystal's structure and ground state.", "Without spin–orbit coupling, the gap in r²SCAN+rVV10 of a compound of Pb, Bi or Po can be far wider than the real one, as it is in PbTe and Bi₂Te₃.", "With spin–orbit coupling a gap in r²SCAN+rVV10 is usually too narrow, so it needn't be nearer the real one than the gap without."], "values": {"r²SCAN_gap_without_the_coupling_eV": 0.34, "r²SCAN_gap_with_the_coupling_eV": 0.0}, "structure": {"cell": {"a": 5.786, "c": 11.725}, "sites": [["Rb", "4f", "1/3", "2/3", 0.5856], ["Na", "2b", 0, 0, 0.25], ["Bi", "2c", "1/3", "2/3", 0.25]], "relaxed_in": "r²SCAN+rVV10", "starting_structure": "a calculated one, made by putting other elements into a structure from the Materials Project or the Crystallography Open Database and relaxing it with the learned potential PET-OMat"}, "ground_state": {"method": "r²SCAN+rVV10", "program": "dft", "energy_above_hull_meV_per_atom": 0, "magnetic_order": "none"}, "notes_on_the_results": {"notes": ["With the coupling any gap is under 0.05 eV in this functional, so there are no band edges to tell of."]}, "run_times": {"this_property": ["r²SCAN single point, 2 runs (8 atoms): 8 s (32 k-points) and 23 s (196 k-points) on 4 vCPUs (Intel Xeon).", "r²SCAN single point with band energies, 2 runs (8 atoms, 81 k-points): 16 s (bands at 3 k-points) and 37 s (bands at 56 k-points) on 4 vCPUs (Intel Xeon).", "r²SCAN+SOC single point with band energies (8 atoms, 75 k-points, with a search for the band edges over many further k-points): 6 s on 16 vCPUs (Intel Xeon).", "Together these used 7.2 vCPU-minutes."]}}